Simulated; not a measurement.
{"step": "COOH* → CO* + OH*", "face": "HfN(100)", "about": "Part of a network of reactions for the thermal atomic layer deposition of HfN on itself. The slab was cut from the crystal at rev-vdW-DF2's lattice (a = 4.529 Å), and is 6.9 Å thick, with its lowest 50% of atoms held and Hf and N outermost. In rev-vdW-DF2 it had the lowest surface energy of 6 endings with the film's own formula, of 6 low-index faces that aren't polar, each in its smallest cell. In rev-vdW-DF2's tests of this slab with Cl, CO and an adatom, a finer k-mesh than the energies' moved an energy of adsorption by up to 0.02 eV (1.1%), a wider cell (where the site was the same) by 0.01 eV (0.6%), and more held layers by 0.07 eV (3.0%), where the percentages are of those energies' mean size. Its low work function can bring the program's warning of density in the vacuum, but 7.5 Å more vacuum moved the energies of NH₃, NH₂ and Br by at most 0.001 eV (0.1% of their binding). Vibrations are taken on a rigid slab, so by the reduced mass the stretch of a bond to one of its N, other than H's, can be a quarter or more too low.", "method": "Plane-wave PAW DFT in our DFT code. rev-vdW-DF2 made the structures and vibrations, from starts that learned potentials proposed, and r²SCAN+rVV10, optB88-vdW and RPBE are single points on those structures. optB88-vdW is close kin to rev-vdW-DF2, so their agreement shows little, and RPBE has no dispersion, so it binds large fragments too weakly. A star marks what is adsorbed. Each fragment is alone in its cell on a clean face, where a film that grows is crowded and rough. Energies are electronic, with no zero-point energy unless they say so. The slab is Hf40N40, with its lowest 40 atoms held, in a cell of 1.03 nm² by 25 Å, with a dipole correction. Its k-mesh is 2×2 shifted for structures and 3×3 for energies, which are extrapolated from a Gaussian smearing of 0.2 eV. Each energy had a search for lower electronic states. rev-vdW-DF2's also tested for a magnet, and the other methods have spin only where it found one. Wavenumbers are with the slab held still, so by the reduced mass the stretch of a bond to one of its atoms is too low, by up to about half where that atom is much the lighter. Reactants and products are each at their lowest found, and apart, from runs that aren't among those timed here. Atoms count as bonded within 1.22 times the sum of their covalent radii plus 0.1 Å, and hollows of different stacking aren't told apart.", "search": "The learned potential PET-MAD began 18 scans and 40 guesses with the bonds half made, and refined the lowest, which it also tried at 24 other places. Another learned potential climbed from 32 copies of the lowest tops. DFT tried 2 of the lowest paths, and a lower one may exist. Moves between sites and conformers are taken to be faster than the step. One calculator jumped between all these structures, which is the likely cause of any warning on its trajectory's energy.", "known_errors": ["Against 15 barriers of small molecules on Ru, Rh, Ir and NiAl, derived from measurements (three are those of functionals that match molecular beams, one of them RPBE), the mean absolute error was 0.41 eV (46% of the mean size) in rev-vdW-DF2, 0.50 (55%) in r²SCAN+rVV10, 0.35 (39%) in optB88-vdW and 0.16 (18%) in RPBE. On average rev-vdW-DF2 put the 7 from the gas 0.56 eV (77%) too low, the 5 splittings on the surface 0.29 eV (31%) too low and the 3 recombinations 0.28 eV (22%) too high. In rev-vdW-DF2, 29 differences between them of over 0.2 eV (0.87 on average) were 58% off, and 86% had the right sign. So rev-vdW-DF2 missed our pass mark (0.2 eV and 25%, with differences under 50% off and 85% right in sign). RPBE met it. Trends between faces are barely tested. No measured case had a halogen, a precursor or a large ligand, or was on Mo or a silicide.", "A random 162 steps were searched again on PET-MAD alone, about three times as hard and from another seed. In rev-vdW-DF2 its top was over 0.1 eV lower (about 14% of a typical barrier) in 24, and that much higher in 11. Only 10 of the lower ones were converged saddles that lead to the products, and those were at most 0.5 eV lower.", "As a test of the program alone, VASP made r²SCAN+rVV10 single points on the same structures for 1099 steps of smaller fragments without spin. Its barriers differed from our DFT code's by a mean 0.004 eV (0.6% of their mean size), and by at most 0.03."], "outcome": "The top is a saddle that was converged on DFT's forces, with a negative curvature along its mode. DFT relaxations from its two sides gave the structures before and after it. Those could stop at 0.05 eV/Å, so either may be a shelf and no true minimum.", "top_above_the_reactants_eV": {"rev-vdW-DF2": 0.42, "r²SCAN+rVV10": 0.41, "optB88-vdW": 0.4, "RPBE": 0.53, "range": "0.13 eV, 30% of their mean size (0.02 eV without RPBE)"}, "reaction_energy_eV": {"rev-vdW-DF2": -0.64, "r²SCAN+rVV10": -0.7, "optB88-vdW": -0.75, "RPBE": -0.8, "range": "0.16 eV, 22% of their mean size (0.11 eV without RPBE)", "signs": "agree"}, "rates": {"about": "By transition-state theory, at kT/h over the highest in free energy of the top and the two sides, with no tunnelling, diffusion or count of equivalent paths. Where two fragments meet, a constant is per site, and is to be multiplied by both coverages. The adsorbate's atoms vibrate harmonically on a rigid slab, with imaginary modes and those under 50 cm⁻¹ raised to that, which understates the entropy of what is loosely bound.", "°C": [200, 300, 400], "forward": {"rev-vdW-DF2_zero_point_change_to_the_top_eV": -0.05, "rev-vdW-DF2_prefactor_over_the_top_at_300_°C_per_s": "2.9e+12", "log10_rate_constant_per_s": {"rev-vdW-DF2": [8.5, 9.2, 9.7], "r²SCAN+rVV10": [8.6, 9.3, 9.8], "optB88-vdW": [8.7, 9.4, 9.9], "RPBE": [7.3, 8.2, 8.9], "range": [1.4, 1.2, 1.0], "range_without_RPBE": [0.2, 0.2, 0.2]}}, "backward": {"rev-vdW-DF2_zero_point_change_to_the_top_eV": 0.07, "rev-vdW-DF2_prefactor_over_the_top_at_300_°C_per_s": "4.5e+10", "log10_rate_constant_per_s": {"rev-vdW-DF2": [-1.2, 0.8, 2.2], "r²SCAN+rVV10": [-1.7, 0.3, 1.8], "optB88-vdW": [-2.2, 0.0, 1.5], "RPBE": [-4.0, -1.5, 0.2], "range": [2.8, 2.3, 2.0], "range_without_RPBE": [1.0, 0.8, 0.7]}}}, "in_rev-vdW-DF2": {"apart": {"COOH*": "O to 1 Hf; C to 1 Hf", "CO*": "C to 1 Hf", "OH*": "O to 1 Hf"}, "along_the_path": {"before": {"eV_against_the_top_on_the_structures_mesh": -0.42, "parting_C2–O3_Å": 1.35, "bonded": "O to 1 Hf; C to 1 Hf"}, "top": {"eV_against_the_top_on_the_structures_mesh": 0.0, "parting_C2–O3_Å": 1.51, "bonded": "C to 1 Hf; O to 1 Hf"}, "after": {"eV_against_the_top_on_the_structures_mesh": -1.09, "parting_C2–O3_Å": 3.24, "bonded": "C to 1 Hf; O to 1 Hf"}}, "at_the_top": {"bonds_to_the_slab_Å": {"C2–Hf(s)": [2.34], "O3–Hf(s)": [2.46]}, "own_bonds_Å": {"O1–C2": 1.23, "C2–O3": 1.51, "O3–H4": 0.98}, "bader_charge_e": -0.87, "bader_charges_e": {"O1": -1.24, "C2": 0.9, "O3": -1.06, "H4": 0.53}, "work_function_eV": {"clean": 2.87, "with_it": 3.2}, "d_band_centre_of_the_bonded_atoms_when_clean_eV": 1.44, "largest_move_of_a_slab_atom_Å": 0.22, "wavenumbers_cm-1": "57i 122 174 228 244 418 447 612 687 1106 1523 3490", "structure_Å": "O1 0.00 0.00 2.35; C2 -1.01 -0.55 1.91; O3 -1.07 -2.03 2.21; H4 -0.28 -2.23 2.76; Hf(s) -2.18 -0.02 -0.05; Hf(s) -1.15 -3.04 -0.04"}}, "run_times": ["a search for a fragment's poses with the learned potential PET-MAD (84 atoms): 446 s on 16 vCPUs (AMD EPYC).", "a search for a step's saddles with the learned potential PET-MAD (84 atoms): 1,272 s on 16 vCPUs (Intel Xeon).", "rev-vdW-DF2 search for a saddle and its ends in our DFT code, with the learned potential PET-MAD choosing the steps (84 atoms): 951 s on 16 vCPUs (AMD EPYC).", "rev-vdW-DF2 relaxation of a slab in our DFT code (80 atoms): 41 s on 16 vCPUs (AMD EPYC).", "rev-vdW-DF2 single point on a slab in our DFT code, with a search for lower electronic states, 3 runs (80 to 84 atoms): 50 to 641 s each on 16 vCPUs (AMD EPYC, Intel Xeon).", "r²SCAN+rVV10 single point on a slab in our DFT code, with a search for lower electronic states, 2 runs (80 to 84 atoms): 185 to 282 s each on 16 vCPUs (AMD EPYC, Intel Xeon).", "optB88-vdW single point on a slab in our DFT code, with a search for lower electronic states, 2 runs (80 to 84 atoms): 68 to 94 s each on 16 vCPUs (AMD EPYC).", "RPBE single point on a slab in our DFT code, with a search for lower electronic states, 2 runs (80 to 84 atoms): 60 to 110 s each on 16 vCPUs (AMD EPYC, Intel Xeon).", "searches for saddles and their ends with a learned potential, and not DFT (84 atoms): 31 s on one shared H100.", "rev-vdW-DF2 force constants of an adsorbate by finite differences in our DFT code (84 atoms): 557 s on 16 vCPUs (Intel Xeon)."]}